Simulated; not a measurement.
{"formula": "SrRhGe2", "space_group": "Cmcm", "property": "relaxed structure and formation energy", "method": {"name": "r²SCAN", "program": "dft", "known_error": "On alloys and other crystals with few anions or none in our tests, it missed measured formation enthalpies by 0.05 eV per atom and volumes by 1.5% on average. Its competing phases and elements may have used any of our builds. Put on one zero, their energies agreed within 0.13 meV per atom in nine of ten, but about one magnetic run in fifty ended in another state."}, "notes": ["A learned potential took the relaxation's first steps, and DFT finished it. No distortion of lower symmetry was looked for, except any that an order of spins or orbitals brings, so the crystal may be unstable against one.", "The hull is built from a list of measured and predicted phases of these elements, in the same method. Most of those were relaxed by a learned potential and then loosely by DFT, which in a few left the potential's cell as it was.", "In our tests the cohesive energies of 22 transition metals missed by 0.4 eV per atom on average, and a compound carries its elements' errors in proportion.", "The states at the Fermi level are averaged over about 0.1 eV.", "A label such as Ge1 counts that element's sites, in the structure's order.", "The formation energy is relative to fcc Sr (ferromagnetic in r²SCAN, unlike the real metal; the moments lower that metal by about 8 meV per Sr atom), fcc Rh and diamond Ge.", "Our list of phases has no other structure of this formula, so none was compared."], "values": {"formation_energy_eV_per_atom": -0.696, "energy_above_hull_meV_per_atom": 49, "cohesive_energy_eV_per_atom": 4.44, "band_gap_eV": 0.0, "states_at_fermi_level_per_eV_per_atom": 0.45, "unenhanced_sommerfeld_coefficient_mJ_per_K2_per_mol_of_atoms": 1.07, "density_g_per_cm3": 6.6, "volume_Å3_per_atom": 21.13, "magnetic_order": "none", "dimensions_of_bonding": 3, "is_polar": false, "nearest_neighbours_Å": {"Rh–Ge": 2.44, "Sr–Ge": 3.27}, "neighbours": {"Sr": "10 Ge at 3.27 to 3.44 Å and 4 Rh at 3.38 Å", "Rh": "5 Ge (1 at 2.44, 2 at 2.46 and 2 at 2.54 Å) and 4 Sr at 3.38 Å", "Ge1": "1 Rh at 2.44 Å, 2 Ge at 2.59 Å and 6 Sr (4 at 3.30 and 2 at 3.44 Å)", "Ge2": "4 Rh (2 at 2.46 and 2 at 2.54 Å), 4 Ge at 3.11 Å and 4 Sr (2 at 3.27 and 2 at 3.43 Å)"}, "shortest_distances_of_other_pairs_Å": {"Rh–Rh": 3.92}, "lowest_mixture_of_other_formulas": [{"formula": "SrRh2Ge2", "space_group": "I4/mmm", "share_of_atoms": 0.625, "formation_energy_eV_per_atom": -0.85, "structure_is_from": "the Materials Project"}, {"formula": "SrGe2", "space_group": "P-3m1", "share_of_atoms": 0.375, "formation_energy_eV_per_atom": -0.572, "structure_is_from": "the Materials Project"}], "energy_above_that_mixture_meV_per_atom": 49}, "structure": {"cell": {"a": 4.534, "b": 17.499, "c": 4.26}, "sites": [["Sr", "4c", 0, 0.1056, 0.25], ["Rh", "4c", 0, 0.3181, 0.25], ["Ge", "4c", 0, 0.4578, 0.25], ["Ge", "4c", 0, 0.7524, 0.25]], "relaxed_in": "r²SCAN", "before_relaxation": {"source": "a calculated one from the Alexandria database", "space_group": "Cmcm", "cell": {"a": 4.53, "b": 17.563, "c": 4.348}, "sites": [["Sr", "4c", 0, 0.1058, 0.25], ["Rh", "4c", 0, 0.3181, 0.25], ["Ge", "4c", 0, 0.4586, 0.25], ["Ge", "4c", 0, 0.7512, 0.25]]}}, "notes_on_the_results": {"notes": ["The relaxed crystal is itself among the listed phases, one from Alexandria.", "No lower state came from starting with parallel or opposed spins."]}, "run_times": {"relaxation_and_ground_state": ["The learned potential PET-MAD, first guess at the structure, which DFT may not use (8 atoms): 14 s on 4 vCPUs (AMD EPYC).", "r²SCAN single point, 8 runs (8 atoms): from 7 s (216 k-points, light settings) to 20 s (512 k-points) on 4 vCPUs (AMD EPYC), summing to 1.7 min.", "r²SCAN single point, 4 runs (16 atoms, spin-polarised, light settings): from 10 s (98 k-points) to 14 s (120 k-points) on 16 vCPUs (AMD EPYC), summing to 49 s.", "r²SCAN relaxation, 2 runs (8 atoms): 9 s (280 k-points, 5 steps) and 13 s (512 k-points, 4 steps) on 16 vCPUs (AMD EPYC).", "r²SCAN single point with band energies (8 atoms, 270 k-points, bands at 238 k-points): 9 s on 16 vCPUs (AMD EPYC).", "Together these used 29 vCPU-minutes."]}}